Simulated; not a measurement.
{"formula": "MnHfTiO6", "space_group": "P4_2nm", "property": "relaxed structure and formation energy", "method": {"name": "r²SCAN+U (U = 1.7 eV on Mn and 1.4 eV on Ti)", "program": "dft", "known_error": "On oxides and halides with a U in our tests, it missed measured formation enthalpies by 0.03 eV per atom and volumes by 1% on average. Its competing phases and elements may have used any of our builds. Put on one zero, their energies agreed within 0.13 meV per atom in nine of ten, but about one magnetic run in fifty ended in another state."}, "notes": ["A learned potential took the relaxation's first steps, and DFT finished it. No distortion of lower symmetry was looked for, except any that an order of spins or orbitals brings, so the crystal may be unstable against one.", "The values with spin–orbit coupling rest on a further run, with no atom moved and the spins started along c. All the others leave it out.", "The hull is built from a list of measured and predicted phases of these elements, in the same method. Most of those were relaxed by a learned potential and then loosely by DFT, which in a few left the potential's cell as it was.", "The energies of the metals with a U, and of O₂, F₂ and Cl₂, each have a shift that is fitted to measured formation enthalpies.", "A label such as O1 counts that element's sites, in the structure's order.", "The formation energy is relative to Mn's fitted energy, hcp Hf, Ti's fitted energy and O₂'s fitted energy.", "Our list of phases has no other structure of this formula, so none was compared.", "Its gap is called direct or indirect in the zone of the magnetic cell, which is twice as large as the crystal's primitive cell and folds its bands.", "In our tests on oxides, the gap in r²SCAN with a U missed measured ones by 0.5 eV on average, and was about as often too wide as too narrow.", "r²SCAN+U can choose the wrong magnetic order, or give one to a crystal that really has none."], "structure": {"cell": {"a": 4.616, "c": 9.071}, "sites": [["Mn", "2a", 0, 0, 0], ["Hf", "2a", 0, 0, 0.3322], ["Ti", "2a", 0, 0, 0.666], ["O", "4c", 0.1836, 0.1836, 0.8376], ["O", "4c", 0.1976, 0.1976, 0.1558], ["O", "4c", 0.2052, 0.2052, 0.5078]], "relaxed_in": "r²SCAN+U (U = 1.7 eV on Mn and 1.4 eV on Ti)", "before_relaxation": {"source": "a calculated one from the Alexandria database", "space_group": "P4_2nm", "cell": {"a": 4.666, "c": 9.149}, "sites": [["Mn", "2a", 0, 0, 0], ["Hf", "2a", 0, 0, 0.3321], ["Ti", "2a", 0, 0, 0.6655], ["O", "4c", 0.1847, 0.1847, 0.8363], ["O", "4c", 0.1974, 0.1974, 0.158], ["O", "4c", 0.2029, 0.2029, 0.5081]]}}, "values": {"formation_energy_eV_per_atom": -2.954, "energy_above_hull_meV_per_atom": 58, "band_gap_eV": 1.41, "gap_is_direct": true, "least_direct_gap_eV": 1.41, "density_g_per_cm3": 6.48, "volume_Å3_per_atom": 10.74, "magnetic_order": "antiferromagnetic", "kind_of_order_is_decided_in_this_method": true, "net_moment_μB_per_formula_unit": 0.0, "formation_energy_with_spin_orbit_eV_per_atom": -2.953, "band_gap_with_spin_orbit_eV": 1.42, "dimensions_of_bonding": 3, "is_polar": true, "nearest_neighbours_Å": {"Mn–O": 1.9, "Ti–O": 1.96, "Hf–O": 2.06}, "neighbours": {"Mn": "6 O (2 at 1.90, 2 at 1.91 and 2 at 1.93 Å) [MnO₆ octahedron, angles 78 to 98°]", "Hf": "6 O (2 at 2.06, 2 at 2.07 and 2 at 2.08 Å) [HfO₆ octahedron, angles 78 to 101°]", "Ti": "6 O (4 at 1.96 and 2 at 1.98 Å) [TiO₆ octahedron, angles 75 to 99°]", "O1": "1 Mn at 1.90 Å, 1 Ti at 1.96 Å and 1 Hf at 2.07 Å", "O2": "1 Mn at 1.91 Å, 1 Ti at 1.98 Å and 1 Hf at 2.06 Å", "O3": "1 Mn at 1.93 Å, 1 Ti at 1.96 Å and 1 Hf at 2.08 Å"}, "shortest_distances_of_other_pairs_Å": {"Mn–Hf": 3.01, "Hf–Ti": 3.03, "Mn–Ti": 3.03}, "lowest_mixture_of_other_formulas": [{"formula": "HfO2", "space_group": "P2_1/c", "share_of_atoms": 0.333, "formation_energy_eV_per_atom": -3.9, "structure_is_from": "the Materials Project"}, {"formula": "MnO2", "space_group": "P4_2/mnm", "share_of_atoms": 0.333, "formation_energy_eV_per_atom": -1.836, "structure_is_from": "the Materials Project"}, {"formula": "TiO2", "space_group": "I4_1/amd", "share_of_atoms": 0.333, "formation_energy_eV_per_atom": -3.301, "structure_is_from": "the Materials Project"}], "energy_above_that_mixture_meV_per_atom": 58}, "notes_on_the_results": {"notes": ["Through its 6 O, Mn shares edges with 1 Hf and 1 Ti, and corners with 4 Hf and 4 Ti. Through its 6 O, Hf shares edges with 1 Mn and 1 Ti, and corners with 4 Mn and 4 Ti. Through its 6 O, Ti shares edges with 1 Mn and 1 Hf, and corners with 4 Mn and 4 Hf.", "The TiO₂ in the mixture lies 8 meV per atom below its usual form, which is in space group P4_2/mnm (COD 9001681).", "Occupations of the d shells' natural orbitals, out of 1 for each spin, with U = 1.7 eV on Mn and 1.4 eV on Ti: Mn, majority 0.99 × 3, 0.48, 0.47 and minority 0.33, 0.31, 0.13, 0.12, 0.10; Ti, 0.30, 0.29, 0.17 × 2, 0.13 in both spins."]}, "run_times": {"relaxation_and_ground_state": ["The learned potential PET-OMat, first guess at the structure, which DFT may not use (18 atoms): 7 s on 4 vCPUs (AMD EPYC).", "r²SCAN+U single point, 7 runs (18 atoms): from 13 s (100 k-points, light settings) to 37 s (192 k-points, spin-polarised) on 4 vCPUs (AMD EPYC), summing to 3.1 min.", "r²SCAN+U single point, 8 runs (spin-polarised): from 16 s (18 atoms, 256 k-points) to 48 s (36 atoms, 96 k-points) on 16 vCPUs (AMD EPYC), summing to 3.8 min.", "r²SCAN+U relaxation (18 atoms, 100 k-points, spin-polarised, 6 steps): 19 s on 16 vCPUs (AMD EPYC).", "r²SCAN+U single point with band energies, 3 runs (36 atoms, spin-polarised): from 23 s (24 k-points, bands at 11 k-points) to 83 s (96 k-points, bands at 70 k-points) on 16 vCPUs (AMD EPYC), summing to 2.6 min.", "r²SCAN+U+SOC single point with band energies (36 atoms, 24 k-points, bands at 11 k-points): 57 s on 16 vCPUs (AMD EPYC).", "Together these used 2.3 vCPU-hours."]}}